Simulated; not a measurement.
{"formula": "FeAl6Ge2", "space_group": "P-62m", "property": "orbital make-up of the electronic states", "method": {"name": "r²SCAN, with Löwdin's projections of the states", "program": "our DFT code", "known_error": "In our tests on 61 crystals, our DFT code and VASP agreed within 0.05 eV on a centre and 1 point on a share nine times in ten, but another choice of orbitals often changes a share by 10 to 60% of itself, and typically moves a centre by 0.1 eV, or by 0.3 for an early metal's d and 0.7 for a metal's p."}, "notes": ["Our DFT code projects the states on free atoms' orbitals, made orthogonal by Löwdin's method, and our own script averages over energy, so counts and shares are approximate.", "A shell's centre is the mean energy of the middle 80% of its filled states, over all its element's atoms, and its marks are the means around their 10% and 90% points. Its count includes its share of the bonds, so a formally empty shell has one too.", "Energies are from the Fermi level, and states are counted down to −12 eV, or −17 for Al 3p, Ge 4s and Ge 4p. A shell may have gaps between its marks, so its centre is a mean and needn't be a level. Weight in a distant band can pull a mark far out, and the centre too.", "Densities of states are of both spins, and are converged to about 5%, except beside narrow peaks and in dips. Those at the Fermi level are averaged over about 0.1 eV, so beside a steep edge they take in its tail.", "The rest of the states lies in shells that aren't named, such as most elements' outer s, or in no orbital, as between the atoms. Most metals' empty p shells aren't projected on, so their neighbours' counts and shares take in part of that weight.", "The remaining notes are on the crystal's structure and ground state.", "r²SCAN puts the magnetic metals Cr, Fe and Co too low in energy beside many of their compounds, so one that has been made can seem unstable, most of all where that element is among its competing phases.", "r²SCAN can give a metal moments that are too large, or that the real one lacks, and can choose the wrong order."], "caution": "The crystal's structure or ground state is in some doubt; see the notes after the results.", "structure": {"cell": {"a": 6.725, "c": 3.629}, "sites": [["Fe", "1a", 0, 0, 0], ["Al", "3f", 0.3671, 0, 0], ["Al", "3g", 0.7527, 0, 0.5], ["Ge", "2d", "1/3", "2/3", 0.5]], "relaxed_in": "r²SCAN", "starting_structure": "a calculated one from the Alexandria database"}, "values": {"filled_shells": {"Fe 3d": {"electrons_per_atom": 7.2, "centre_eV": -2.06, "lower_mark_eV": -3.7, "upper_mark_eV": -0.8}, "Al 3p": {"electrons_per_atom": 1.9, "centre_eV": -4.7, "lower_mark_eV": -10.2, "upper_mark_eV": -1.1}, "Ge 4s": {"electrons_per_atom": 1.3, "centre_eV": -8.72, "lower_mark_eV": -11.7, "upper_mark_eV": -3.3}, "Ge 4p": {"electrons_per_atom": 3.1, "centre_eV": -3.75, "lower_mark_eV": -7.7, "upper_mark_eV": -0.9}}, "states_at_the_fermi_level_per_eV_per_atom": 0.18, "mean_states_per_eV_per_atom_in_ranges_from_the_fermi_level": {"−1.5 to 0 eV": 0.44, "−0.3 to 0 eV": 0.21, "0 to 0.3 eV": 0.23, "0 to 1.5 eV": 0.36}, "shares_at_the_fermi_level_percent": {"Al 3p": 37, "Fe 3d": 20, "Ge 4p": 18, "Ge 4s": 1, "the rest": 24}, "states_at_the_fermi_level_per_eV_per_atom_of_its_element": {"Fe 3d": 0.33, "Al 3p": 0.099, "Ge 4s": 0.009, "Ge 4p": 0.15}}, "ground_state": {"method": "r²SCAN", "program": "our DFT code", "energy_above_hull_meV_per_atom": 81, "magnetic_order": "antiferromagnetic", "kind_of_order_is_decided_in_this_method": false}, "notes_on_the_results": {"notes": ["Within 1.5 eV of the Fermi level the density of states, per eV and atom and averaged over about 0.1 eV, is highest (0.64) at −1.20 eV. Within 1.5 eV of the Fermi level it is lowest (0.18) at the Fermi level.", "The remaining notes are on the crystal's structure and ground state.", "The magnetic order is undecided, since the lowest states are too close to rank with confidence."]}, "run_times": {"this_property": ["Our DFT code, r²SCAN single point with density of states (18 atoms, 180 k-points, 1,080-point k-mesh for the density of states, spin-polarised): 88 s on 16 vCPUs (AMD EPYC)."]}}